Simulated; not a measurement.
{"material": "amorphous Si₀.₆Al₀.₄O₁.₈ on monolayer MoS₂", "family": "amorphous insulators on monolayer channels", "design": {"channel": "MoS2", "host": "Si", "guest": "Al", "share": 0.4, "nitrogen": 0}, "what": "one periodic stack of amorphous Si₀.₆Al₀.₄O₁.₈ and monolayer MoS₂, with two interfaces", "formula": "Al18Mo12H8O85S24Si27", "method": "A stack is periodic, with one perfect trigonal prismatic sheet of 12 formula units between the two faces of a film of the insulator. The film was melted and quenched alone by the learned potential PET-MAD, with every mass set to 25 u, and four hydrogens on each face, which extra anions balance (two H₂O in an oxide). Restraints kept it within 21 Å, the anions apart, and each hydrogen on an anion near its face. That potential, with D3's dispersion, laid the sheet on the film and set the stack's height. Then r²SCAN+rVV10 relaxed its atoms for up to about eight steps at Γ, and r²SCAN at one other k-point lined up the sheet and the film's middle by the potentials at their atoms. The insulator's edges are medians over 6 cells of the glass alone, which PET-MAD quenched and r²SCAN relaxed. They are from PBE0 with 1/ε∞ of exact exchange, in one snapshot of PET-MAD's zero-point and 300 K vibrations. The sheet is cut from the 2H crystal, as r²SCAN+rVV10 relaxes that. Its edges are the free sheet's in HSE06, each moved as spin–orbit coupling moves r²SCAN's. The code is our DFT code, but for the crystal, the spin–orbit shifts and the glass's ε∞, which are VASP's.", "check_against_measurements": {"summary": "This method failed its check, against 20 barriers for holes by photoemission on MoS₂ and WS₂ of one or more layers. A change of insulator was 1.31 eV off (root mean square), where 0.5 was allowed and predicting no change gives 1.28. The values were 1.0 eV off, and the worst, one each of TiO₂ and ZnO, 2.5 eV. Three changes of channel on silica were 0.95 eV off, against 0.57. Six conduction edges by internal photoemission were from 0.4 eV too low to 1.4 eV too high. These figures are from before hydrogen was tethered to the anions in the melt. The channel's gap, which the barrier for electrons subtracts, is unchecked, as are the density, the permittivity and the bonds.", "properties": {}}, "caveats": ["The barriers rest on the dipoles of the film's faces, which the potential and the assumed amount of hydrogen set, and the standard errors leave that out. The potential feels no long-range field, and nothing keeps a film unpolarised. So a stack's barriers are for the film's middle, between faces whose own can differ by 2 eV. An insulator that is grown on a sheet may meet it quite differently, and its screening of the sheet's gap isn't included.", "A stack has a gap if r²SCAN gives it over 0.3 eV at its one k-point. The others are averaged in, and the mean is unsound if they are the majority.", "By our own rule, a cell is partly crystallised if its cations' strongest Bragg peak is over half a perfect crystal's. Glassy ones have 0.15 to 0.4 of it, and some lie between.", "The hybrid's gaps of these glasses can miss those of real films by about 2 eV either way. Silica's is 9.9 eV against a measured 8.9 (Afanas'ev and Stesmans, 2000).", "The quick quench leaves defects in some films, such as molecules of water, or silicon with under four anions."], "against_photoemission": "This very pair wasn't compared. In the check's SiO₂ on monolayer MoS₂, the insulator's conduction edge over the channel's valence edge is 1.41 eV above one group's measured value. In the check's SiO₂ on multilayer MoS₂, the insulator's conduction edge over the channel's valence edge is 0.97 eV above one group's measured value. This design may miss by another amount.", "this_stack": {"electron_barrier_ev": 2.509, "hole_barrier_ev": 4.114, "r2scan_gap_at_one_k_point_ev": 2.127}, "mean_of_all_stacks": {"electron_barrier_ev": 2.499, "hole_barrier_ev": 4.121, "percent_with_a_gap": 100.0}, "partly_crystallised": false, "strongest_bragg_peak_of_the_cations": 0.216, "closest_pair_across_without_hydrogen": {"atoms": "S–O", "angstrom": 2.75}, "hydrogens_on_no_anion": 0, "oxygens_with_two_or_more_hydrogens": 2, "silicons_with_under_four_anions": 0, "quench_ps": 13.8, "structure_from_learned_potential": {"lattice_angstrom": [[11.0, 0.0, 0.0], [-5.5, 9.526, 0.0], [0.0, 0.0, 25.931]], "sites_fractional": [["Mo", 0.1779, 0.671, 0.0698], ["S", 0.8454, 0.3382, 0.0124], ["S", 0.8431, 0.3384, 0.1312], ["Mo", 0.343, 0.0038, 0.0697], ["S", 0.0104, 0.6701, 0.01], ["S", 0.0124, 0.6721, 0.1292], ["Mo", 0.1765, 0.1705, 0.0701], ["S", 0.8431, 0.8381, 0.0099], ["S", 0.8424, 0.8354, 0.1293], ["Mo", 0.3429, 0.5033, 0.0701], ["S", 0.0094, 0.1713, 0.0109], ["S", 0.0102, 0.1694, 0.1308], ["Mo", 0.5092, 0.8371, 0.0703], ["S", 0.1761, 0.5029, 0.0106], ["S", 0.1789, 0.5061, 0.1306], ["Mo", 0.5071, 0.3348, 0.0688], ["S", 0.1769, 0.0047, 0.0098], ["S", 0.1764, 0.0039, 0.1298], ["Mo", 0.6752, 0.6694, 0.0692], ["S", 0.3413, 0.3366, 0.0096], ["S", 0.3432, 0.3369, 0.1297], ["Mo", 0.8429, 0.0039, 0.0706], ["S", 0.5085, 0.6704, 0.0098], ["S", 0.5101, 0.67, 0.1298], ["Mo", 0.6759, 0.1703, 0.071], ["S", 0.3437, 0.8375, 0.0099], ["S", 0.3428, 0.8384, 0.1299], ["Mo", 0.8434, 0.5043, 0.0705], ["S", 0.5105, 0.1692, 0.0098], ["S", 0.5078, 0.1708, 0.1299], ["Mo", 0.0105, 0.8373, 0.0696], ["S", 0.6765, 0.5026, 0.0095], ["S", 0.6715, 0.5005, 0.1282], ["Mo", 0.0114, 0.3377, 0.0716], ["S", 0.6766, 0.0048, 0.0108], ["S", 0.6758, 0.0033, 0.1308], ["Si", 0.5526, 0.6738, 0.4162], ["Si", 0.1725, 0.1473, 0.622], ["Si", 0.6842, 0.1035, 0.7625], ["O", 0.8911, 0.6132, 0.7257], ["Si", 0.7428, 0.7046, 0.5868], ["O", 0.113, 0.0128, 0.3967], ["Si", 0.2803, 0.7848, 0.7744], ["O", 0.377, 0.8016, 0.8227], ["O", 0.513, 0.1254, 0.4512], ["O", 0.5272, 0.1394, 0.2676], ["O", 0.2935, 0.2752, 0.4217], ["Al", 0.8793, 0.9226, 0.4065], ["Al", 0.0586, 0.776, 0.7279], ["Al", 0.2566, 0.2558, 0.4866], ["O", 0.3177, 0.1607, 0.6447], ["O", 0.3462, 0.4911, 0.7235], ["O", 0.8331, 0.9455, 0.2448], ["O", 0.1453, 0.8031, 0.7847], ["O", 0.3194, 0.1476, 0.509], ["O", 0.1277, 0.8337, 0.6655], ["O", 0.5937, 0.2868, 0.6392], ["O", 0.9398, 0.8508, 0.7177], ["O", 0.3149, 0.7913, 0.6166], ["Si", 0.6577, 0.8061, 0.6768], ["Si", 0.2515, 0.156, 0.3804], ["O", 0.9428, 0.7837, 0.2981], ["Si", 0.479, 0.1807, 0.5032], ["O", 0.1592, 0.8164, 0.358], ["O", 0.5109, 0.7903, 0.6872], ["O", 0.7533, 0.2571, 0.9099], ["O", 0.4742, 0.4434, 0.6574], ["O", 0.0905, 0.3107, 0.3596], ["O", 0.3539, 0.8847, 0.7255], ["O", 0.5456, 0.0, 0.3479], ["O", 0.9284, 0.0102, 0.4704], ["Si", 0.7387, 0.1496, 0.8646], ["O", 0.8752, 0.9792, 0.3373], ["O", 0.5789, 0.7211, 0.8514], ["Al", 0.4845, 0.5194, 0.3059], ["O", 0.8276, 0.6218, 0.2164], ["Al", 0.7911, 0.6111, 0.4427], ["O", 0.4354, 0.701, 0.4408], ["Si", 0.8006, 0.4208, 0.3578], ["Si", 0.821, 0.6846, 0.6946], ["O", 0.2685, 0.6191, 0.527], ["O", 0.8219, 0.4923, 0.3007], ["Al", 0.0959, 0.8463, 0.4159], ["Si", 0.1428, 0.7383, 0.6233], ["Al", 0.4763, 0.9264, 0.6781], ["O", 0.899, 0.6028, 0.4908], ["Si", 0.6098, 0.0204, 0.5587], ["O", 0.206, 0.6188, 0.7538], ["O", 0.6432, 0.9901, 0.8831], ["O", 0.4852, 0.3534, 0.2846], ["O", 0.0507, 0.5818, 0.6454], ["O", 0.4843, 0.3122, 0.7294], ["Al", 0.3198, 0.4564, 0.6516], ["O", 0.495, 0.5617, 0.3707], ["O", 0.1508, 0.4776, 0.438], ["O", 0.0828, 0.6975, 0.2639], ["Al", 0.5522, 0.8661, 0.8348], ["O", 0.5276, 0.1054, 0.5457], ["O", 0.8452, 0.7986, 0.5432], ["O", 0.0974, 0.7381, 0.564], ["Si", 0.0156, 0.4227, 0.6359], ["O", 0.6787, 0.2529, 0.3503], ["O", 0.7753, 0.1339, 0.2841], ["Si", 0.4668, 0.2897, 0.667], ["O", 0.1346, 0.4216, 0.6786], ["O", 0.4108, 0.7633, 0.2451], ["O", 0.6955, 0.8162, 0.4059], ["Si", 0.9645, 0.2067, 0.788], ["O", 0.5701, 0.3542, 0.504], ["O", 0.5501, 0.5283, 0.7975], ["Si", 0.1936, 0.4745, 0.7387], ["O", 0.3829, 0.1313, 0.362], ["O", 0.0816, 0.8796, 0.487], ["O", 0.9496, 0.4398, 0.3728], ["O", 0.6638, 0.1769, 0.814], ["O", 0.0391, 0.2101, 0.2694], ["O", 0.6741, 0.7848, 0.6166], ["O", 0.3023, 0.4516, 0.288], ["O", 0.6459, 0.9476, 0.7787], ["O", 0.6673, 0.6732, 0.7094], ["Si", 0.6316, 0.119, 0.3051], ["O", 0.2362, 0.2048, 0.3217], ["Si", 0.9132, 0.6332, 0.2681], ["O", 0.0888, 0.0458, 0.5754], ["O", 0.9883, 0.0785, 0.7687], ["O", 0.6467, 0.655, 0.282], ["Si", 0.8863, 0.0759, 0.2837], ["O", 0.793, 0.9548, 0.6925], ["Al", 0.6855, 0.2041, 0.6532], ["O", 0.059, 0.4084, 0.5792], ["Si", 0.5395, 0.4818, 0.512], ["O", 0.8218, 0.6689, 0.6332], ["O", 0.3709, 0.4274, 0.5147], ["O", 0.7651, 0.0897, 0.5343], ["Al", 0.2644, 0.6428, 0.4585], ["O", 0.6029, 0.1014, 0.71], ["O", 0.5105, 0.8492, 0.5493], ["O", 0.1101, 0.3543, 0.7811], ["O", 0.7351, 0.479, 0.398], ["Al", 0.9163, 0.1591, 0.4928], ["O", 0.3618, 0.5826, 0.604], ["Si", 0.1274, 0.8401, 0.3002], ["Al", 0.5238, 0.1149, 0.3881], ["O", 0.605, 0.0309, 0.6231], ["Si", 0.1703, 0.3092, 0.3078], ["O", 0.1066, 0.2612, 0.51], ["O", 0.8503, 0.2038, 0.748], ["O", 0.8987, 0.1858, 0.8455], ["O", 0.8617, 0.306, 0.65], ["O", 0.2326, 0.9867, 0.2743], ["Si", 0.3722, 0.7168, 0.5737], ["Al", 0.2088, 0.4205, 0.551], ["O", 0.2255, 0.3127, 0.607], ["Al", 0.992, 0.9475, 0.5226], ["O", 0.1645, 0.7332, 0.4578], ["Si", 0.9509, 0.0064, 0.7123], ["O", 0.0672, 0.1063, 0.6718], ["O", 0.6166, 0.5931, 0.4624], ["Al", 0.3806, 0.1541, 0.291], ["O", 0.6162, 0.563, 0.5633], ["Al", 0.7943, 0.8166, 0.2918], ["Al", 0.5043, 0.4822, 0.7317], ["Si", 0.0551, 0.7238, 0.5046], ["O", 0.9053, 0.2382, 0.4369], ["Si", 0.0247, 0.3662, 0.404], ["O", 0.9065, 0.7716, 0.4111], ["H", 0.7377, 0.6147, 0.2255], ["H", 0.3997, 0.8436, 0.251], ["H", 0.5772, 0.3753, 0.2725], ["H", 0.3264, 0.685, 0.2588], ["H", 0.5502, 0.4538, 0.8169], ["H", 0.5655, 0.6321, 0.8265], ["H", 0.826, 0.3531, 0.906], ["H", 0.6502, 0.7417, 0.8769]]}, "structure_after_r2scan": {"lattice_angstrom": [[11.0, 0.0, 0.0], [-5.5, 9.526, 0.0], [0.0, 0.0, 25.931]], "sites_fractional": [["Mo", 0.1837, 0.6643, 0.071], ["S", 0.8522, 0.3318, 0.0132], ["S", 0.8492, 0.3317, 0.1326], ["Mo", 0.3491, 0.9972, 0.0708], ["S", 0.0162, 0.6636, 0.0108], ["S", 0.0183, 0.6648, 0.1306], ["Mo", 0.1819, 0.1636, 0.0713], ["S", 0.8493, 0.8318, 0.0107], ["S", 0.8488, 0.8299, 0.1308], ["Mo", 0.3497, 0.4975, 0.0712], ["S", 0.0152, 0.1648, 0.0116], ["S", 0.016, 0.1629, 0.1323], ["Mo", 0.5165, 0.8313, 0.0715], ["S", 0.1822, 0.4962, 0.0114], ["S", 0.185, 0.4992, 0.1321], ["Mo", 0.5141, 0.3287, 0.0698], ["S", 0.1824, 0.9976, 0.0108], ["S", 0.1824, 0.9968, 0.1313], ["Mo", 0.6821, 0.6638, 0.0705], ["S", 0.3472, 0.3301, 0.0105], ["S", 0.3495, 0.33, 0.1311], ["Mo", 0.849, 0.9976, 0.0717], ["S", 0.5156, 0.6647, 0.0107], ["S", 0.5168, 0.6641, 0.1314], ["Mo", 0.6826, 0.1642, 0.0718], ["S", 0.3502, 0.8308, 0.0108], ["S", 0.3495, 0.8315, 0.1314], ["Mo", 0.8496, 0.4979, 0.0716], ["S", 0.5166, 0.1624, 0.0104], ["S", 0.5144, 0.164, 0.1311], ["Mo", 0.016, 0.8306, 0.0709], ["S", 0.6831, 0.4968, 0.0103], ["S", 0.6776, 0.4935, 0.1294], ["Mo", 0.0172, 0.3312, 0.0727], ["S", 0.6832, 0.9985, 0.0115], ["S", 0.6823, 0.9974, 0.1322], ["Si", 0.5468, 0.6702, 0.4155], ["Si", 0.1677, 0.1492, 0.6215], ["Si", 0.6805, 0.1062, 0.7619], ["O", 0.89, 0.6164, 0.7248], ["Si", 0.7392, 0.7041, 0.5861], ["O", 0.1214, 0.0234, 0.3986], ["Si", 0.2784, 0.7864, 0.7738], ["O", 0.3753, 0.8039, 0.8222], ["O", 0.4985, 0.1179, 0.4512], ["O", 0.5273, 0.1417, 0.2674], ["O", 0.3035, 0.2834, 0.4226], ["Al", 0.8686, 0.923, 0.4069], ["Al", 0.0571, 0.7787, 0.7272], ["Al", 0.2554, 0.2574, 0.4865], ["O", 0.313, 0.161, 0.6434], ["O", 0.3438, 0.4916, 0.723], ["O", 0.8377, 0.9507, 0.2455], ["O", 0.1429, 0.8041, 0.7841], ["O", 0.3153, 0.1493, 0.5116], ["O", 0.1262, 0.8372, 0.6649], ["O", 0.5893, 0.2864, 0.6377], ["O", 0.9381, 0.8538, 0.7168], ["O", 0.314, 0.7951, 0.616], ["Si", 0.6547, 0.8068, 0.6757], ["Si", 0.2583, 0.1647, 0.3807], ["O", 0.9438, 0.7866, 0.2983], ["Si", 0.4734, 0.1797, 0.5034], ["O", 0.1571, 0.8198, 0.3591], ["O", 0.5082, 0.7916, 0.6861], ["O", 0.7492, 0.2669, 0.9072], ["O", 0.4712, 0.4434, 0.6569], ["O", 0.1012, 0.3201, 0.3629], ["O", 0.3515, 0.8861, 0.7248], ["O", 0.5445, 0.0024, 0.3488], ["O", 0.9231, 0.0113, 0.4701], ["Si", 0.7357, 0.1556, 0.8642], ["O", 0.8733, 0.9813, 0.3385], ["O", 0.5806, 0.7263, 0.8502], ["Al", 0.4849, 0.5232, 0.3044], ["O", 0.8358, 0.6285, 0.2151], ["Al", 0.7915, 0.6159, 0.4418], ["O", 0.4269, 0.6926, 0.4402], ["Si", 0.8001, 0.423, 0.3563], ["Si", 0.8193, 0.6877, 0.694], ["O", 0.2674, 0.6209, 0.5273], ["O", 0.8211, 0.4944, 0.2994], ["Al", 0.0955, 0.8555, 0.4161], ["Si", 0.1422, 0.7419, 0.6229], ["Al", 0.4749, 0.9285, 0.6777], ["O", 0.8988, 0.6066, 0.4898], ["Si", 0.6086, 0.0223, 0.5583], ["O", 0.2046, 0.6203, 0.7531], ["O", 0.6408, 0.9952, 0.8819], ["O", 0.4845, 0.357, 0.2826], ["O", 0.0516, 0.5852, 0.645], ["O", 0.4795, 0.3096, 0.7282], ["Al", 0.318, 0.4577, 0.6509], ["O", 0.4946, 0.5591, 0.3699], ["O", 0.1365, 0.4797, 0.4417], ["O", 0.0849, 0.7005, 0.2652], ["Al", 0.551, 0.8705, 0.8342], ["O", 0.5268, 0.1077, 0.5454], ["O", 0.8401, 0.7982, 0.542], ["O", 0.0943, 0.7409, 0.564], ["Si", 0.0141, 0.4255, 0.6352], ["O", 0.6776, 0.2554, 0.3504], ["O", 0.7729, 0.1339, 0.2849], ["Si", 0.4626, 0.2888, 0.666], ["O", 0.1323, 0.4229, 0.6779], ["O", 0.4134, 0.7457, 0.2527], ["O", 0.6869, 0.8163, 0.4065], ["Si", 0.9601, 0.2086, 0.7875], ["O", 0.5664, 0.3531, 0.5025], ["O", 0.5499, 0.5296, 0.7966], ["Si", 0.1915, 0.4756, 0.7381], ["O", 0.3879, 0.1401, 0.3609], ["O", 0.0788, 0.8836, 0.4874], ["O", 0.9486, 0.438, 0.3698], ["O", 0.6592, 0.1791, 0.813], ["O", 0.0374, 0.2163, 0.2725], ["O", 0.6691, 0.7836, 0.6155], ["O", 0.3023, 0.4565, 0.2877], ["O", 0.6421, 0.9499, 0.7773], ["O", 0.6655, 0.6752, 0.7083], ["Si", 0.629, 0.1191, 0.3052], ["O", 0.2383, 0.2111, 0.3222], ["Si", 0.9153, 0.637, 0.2678], ["O", 0.0797, 0.0458, 0.5758], ["O", 0.9816, 0.0785, 0.7686], ["O", 0.6493, 0.6578, 0.2823], ["Si", 0.8859, 0.079, 0.2848], ["O", 0.7904, 0.9562, 0.6907], ["Al", 0.6832, 0.2063, 0.6525], ["O", 0.0569, 0.4104, 0.5785], ["Si", 0.537, 0.4816, 0.5112], ["O", 0.8201, 0.6712, 0.6324], ["O", 0.3691, 0.4296, 0.5147], ["O", 0.7642, 0.0925, 0.5341], ["Al", 0.2596, 0.6445, 0.4591], ["O", 0.5999, 0.1039, 0.7091], ["O", 0.5091, 0.8513, 0.5486], ["O", 0.1073, 0.3544, 0.78], ["O", 0.7394, 0.4846, 0.3972], ["Al", 0.9143, 0.1619, 0.4921], ["O", 0.3617, 0.5863, 0.6044], ["Si", 0.1286, 0.8435, 0.3008], ["Al", 0.5232, 0.1179, 0.3882], ["O", 0.6043, 0.0328, 0.6226], ["Si", 0.1721, 0.3149, 0.3092], ["O", 0.1047, 0.2626, 0.5089], ["O", 0.8467, 0.2064, 0.7471], ["O", 0.8954, 0.1904, 0.8448], ["O", 0.8593, 0.3105, 0.6494], ["O", 0.2321, 0.991, 0.2752], ["Si", 0.3715, 0.7191, 0.5738], ["Al", 0.2064, 0.4226, 0.55], ["O", 0.2226, 0.3147, 0.6061], ["Al", 0.9861, 0.9486, 0.5224], ["O", 0.1672, 0.7411, 0.459], ["Si", 0.9473, 0.0086, 0.7118], ["O", 0.0656, 0.1113, 0.6722], ["O", 0.6143, 0.5929, 0.4617], ["Al", 0.382, 0.1586, 0.29], ["O", 0.6148, 0.5608, 0.5627], ["Al", 0.796, 0.8193, 0.2911], ["Al", 0.5002, 0.4796, 0.7317], ["Si", 0.0541, 0.7283, 0.5044], ["O", 0.9006, 0.2368, 0.4354], ["Si", 0.0217, 0.3681, 0.4041], ["O", 0.9048, 0.7789, 0.4111], ["H", 0.7422, 0.6141, 0.2217], ["H", 0.3838, 0.809, 0.2398], ["H", 0.5753, 0.3798, 0.2689], ["H", 0.3274, 0.6578, 0.2576], ["H", 0.5514, 0.457, 0.8168], ["H", 0.5668, 0.6391, 0.8267], ["H", 0.8405, 0.34, 0.9176], ["H", 0.6428, 0.7409, 0.8786]]}, "definitions": "The barrier for holes is the channel's valence edge less the insulator's, and that for electrons is the insulator's conduction edge less the channel's. By our own rule, the glass's valence edge passes over one filled level for every 20 anions, which in oxides usually puts it 0.2 to 0.7 eV under the highest, and with nitrogen can put it further. Its conduction edge passes over up to as many empty levels that are spread over fewer than ten atoms.", "run_times": ["r²SCAN and HSE06 on the channel in our DFT code, 2 runs (3 to 12 atoms): 8 to 30 s each on 16 vCPUs (AMD EPYC, Intel Xeon).", "melt, quench and vibrations of the glass with PET-MAD, 6 runs (112 atoms): 2,626 to 3,510 s each on 4 vCPUs (AMD EPYC).", "r²SCAN relaxation of the glass in our DFT code, 6 runs (112 atoms): 91 to 248 s each on 16 vCPUs (AMD EPYC, Intel Xeon).", "levels of the glass in our DFT code, once with HSE06 and twice with dielectric-dependent PBE0, 6 runs (112 atoms): 170 to 353 s each on 16 vCPUs (AMD EPYC, Intel Xeon).", "melt and quench of the film with PET-MAD, 16 runs (138 atoms): 815 to 1,371 s each on 4 vCPUs (Intel Xeon).", "relaxation of the sheet on the film with PET-MAD and D3, 16 runs (174 atoms): 247 to 867 s each on 4 vCPUs (AMD EPYC, Intel Xeon).", "r²SCAN+rVV10 relaxation of the stack in our DFT code, 16 runs (174 atoms): 50 to 108 s each on 16 vCPUs (AMD EPYC, Intel Xeon)."]}